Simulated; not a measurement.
{"formula": "Nb2O2(Se2O5)(SeO3)2", "space_group": "Pc", "property": "point defect", "of": {"defect": "interstitial O"}, "method": {"name": "DD-RSH-CAM supercell at one k-point, with the atoms held where r²SCAN left them after a search in PBEsol, and corrected for its size", "program": "VASP 6.6.1, with our DFT code for the band gap and the permittivities, and pydefect 0.10.1 for the correction"}, "notes": ["Charges from 0 to −2 were calculated, in a supercell of 76 atoms whose images lie 10.1 Å apart. There, at one mean-value k-point, away from Γ, VASP relaxed nine defect structures with PBEsol, and then, with r²SCAN, the best at each charge that the defect held. A relaxation stops, often at its first step in the second functional, once it is predicted to gain under 4 meV more in the first or 8 meV in the second, and that gain is counted. One that runs out of steps may have up to 50 meV left. The size correction (after Kumagai and Oba) uses a static permittivity of 12.0 to 19.3 by axis.", "VASP then ran DD-RSH-CAM on four of the defect's structures and on the perfect cell, with the atoms held. Those are the states that were stable in r²SCAN or might become so, and the hybrid hasn't tested any other charge. The valence-band top is the perfect cell's highest level, moved by r²SCAN's step from its k-point to the true top, and the gap of 4.9 eV is DD-RSH-CAM's by our DFT code. DD-RSH-CAM's share of exact exchange falls from 100% at short range to 24% at long range, which is the inverse of the crystal's electronic permittivity, and is half way between at 0.4 Å. Where a band edge is made of d levels whose shell isn't full, DD-RSH-CAM's gap can be far too wide: by 1 to 3 eV in the monoxides from MnO to NiO (Liu et al., 2020, J. Phys.: Condens. Matter 32, 015502). In our tests it is 0.7 eV too wide in TiO₂, whose shell is empty, and in LiCoO₂, whose cobalt has no moment, it is 6.5 eV where HSE06 gives 4.2.", "Only its likeliest places were calculated, so a lower one may have been missed. Only the nearest neighbours are listed, so longer bonds may be left out.", "The remaining notes are on the crystal's structure and ground state.", "The gap in r²SCAN is typically 20 to 30% too narrow, by our tests."], "caution": "Some of these results are doubtful; see the notes after them.", "structure": {"cell": {"a": 11.461, "b": 6.724, "c": 7.59, "beta": 108.95}, "sites": [["Nb", "2a", 0, 0.0043, 0], ["Nb", "2a", 0.3496, 0.4932, 0.8893], ["Se", "2a", 0.0126, 0.4442, 0.7393], ["Se", "2a", 0.336, 0.0567, 0.1524], ["Se", "2a", 0.6613, 0.4824, 0.4333], ["Se", "2a", 0.6739, 0.0709, 0.7794], ["O", "2a", 0.0034, 0.0781, 0.2282], ["O", "2a", 0.011, 0.2871, 0.5592], ["O", "2a", 0.168, 0.4784, 0.8323], ["O", "2a", 0.1828, 0.0144, 0.0538], ["O", "2a", 0.3327, 0.2156, 0.3279], ["O", "2a", 0.3552, 0.4212, 0.6647], ["O", "2a", 0.3595, 0.2133, 0.9899], ["O", "2a", 0.5305, 0.4727, 0.5034], ["O", "2a", 0.5879, 0.0995, 0.3288], ["O", "2a", 0.6775, 0.246, 0.964], ["O", "2a", 0.7669, 0.4157, 0.626], ["O", "2a", 0.8205, 0.0212, 0.3891], ["O", "2a", 0.9921, 0.287, 0.9028]], "relaxed_in": "r²SCAN", "starting_structure": "a calculated one from the Materials Project"}, "values": {"host_band_gap_eV": 4.89, "stable_charges": [0, -2], "further_charges_may_be_stable": true, "transition_levels": [{"charges": "0/-2", "above_valence_band_eV": 3.31, "below_conduction_band_eV": 1.58}]}, "ground_state": {"method": "r²SCAN", "program": "our DFT code", "energy_above_hull_meV_per_atom": 0, "magnetic_order": "none"}, "notes_on_the_results": {"notes": ["As the Fermi level rises through the gap, the defect's charge goes from 0 to −2. (0/−2) lies 3.31 eV above the valence-band top and 1.58 eV below the conduction-band bottom. It takes more than one electron at once (negative U), and there the charge −1 lies 0.73 eV higher. No positive state was found to be stable in the gap.", "Counting from the valence-band top, the study from r²SCAN's energies, in HSE06's gap of 3.7 eV, has (0/−2) at 2.15 eV. That puts (0/−2) 1.56 eV below HSE06's conduction-band bottom.", "At a charge of −2, it has 1 Se at 1.62 Å. At a charge of 0, it has 1 Se at 1.59 Å.", "At a charge of −2, DD-RSH-CAM leaves a force of 2.4 eV/Å, net of any in the perfect cell, on an atom, so that state might gain up to some tenths of an eV by relaxing.", "No run was made at a positive charge, since the search stops where PBEsol shows no level of the defect's own for more holes, so such a state isn't ruled out."], "on_the_method": {"known_error": "This sort of defect wasn't checked systematically, but donors' levels deeper than 0.1 eV were 0.4 eV from measured ones on average, and anion vacancies' 0.2 eV."}}, "run_times": {"this_property": ["Our DFT code, r²SCAN DFPT permittivity and Born charges with their ground state (38 atoms, 24 k-points, further k-points of its own for the field's response): 2.3 min on 16 vCPUs (Intel Xeon).", "Our DFT code, RPA@r²SCAN dielectric matrix at one q-point with its ground state (38 atoms, 2 k-points, 2,308 empty bands, 100 eV screening cutoff): 69 s on 16 vCPUs (AMD EPYC).", "Our DFT code, DD-RSH-CAM single point (38 atoms, 18 k-points): 8.6 min on 16 vCPUs (Intel Xeon).", "Our DFT code, DD-RSH-CAM's screened stand-in single point with band energies (38 atoms, 18 k-points, bands at 1 k-point): 9.7 min on 16 vCPUs (Intel Xeon).", "Our DFT code, r²SCAN single point (38 atoms, 18 k-points): 18 s on 4 vCPUs (AMD EPYC).", "Our DFT code, HSE06 single point with band energies (38 atoms, 18 k-points, bands at 1 k-point): 8.9 min on 16 vCPUs (Intel Xeon).", "Our DFT code, r²SCAN single point with band energies (38 atoms, 36 k-points, bands at 4 k-points): 10 s on 16 vCPUs (AMD EPYC).", "Our DFT code, r²SCAN DFPT Γ-point phonons, permittivity and Born charges with their ground state (38 atoms, 24 k-points, further k-points of its own for the field's response): 11 s on one H100 GPU.", "pydefect, finite-size charge corrections, 14 runs: 2 to 3 s each on 4 vCPUs, summing to 31 s.", "Its runs, timed or not, include those on the perfect crystal, and the semilocal search for the defect's structures."]}}